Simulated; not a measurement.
{"formula": "Y2PdCuAl4", "space_group": "Amm2", "property": "optical response and colour of a metal", "method": {"name": "r²SCAN", "program": "dft", "known_error": "In our tests on 21 metals, its reflectance near 633 nm missed the measured one by 4 percentage points in the median, but by 19 to 28 in copper, TiN and AuAl₂, and in an earlier test by 38 in VN."}, "notes": ["The spectrum is that of independent particles, without local fields or spin–orbit coupling. The free electrons' damping isn't calculated, but taken as 0.1 eV. The transitions between bands are smeared by 0.1 eV, and their lifetimes, which would smooth peaks and dips, are left out.", "A reflectance is a flat surface's at normal incidence, and the colour is that of its mirror reflection in daylight. They and ε are means over polarisations. The film is free-standing and has that mean ε, and the sunlight is AM1.5G. The sphere is far smaller than the wavelength, and a value for a range is a mean over photon energy.", "The lowest plasmon is taken as the first energy at which ε₁ rises through zero with an ε₂ under 2, or under 5 if that zero is sharp. The strongest peak of energy loss can lie far higher. Over 8 eV ε₁ often grazes zero, so the plasmon can be many eV wide, and another zero could have counted. Its energy hasn't been tested against measurement."], "structure": {"cell": {"a": 6.823, "b": 4.244, "c": 10.228}, "sites": [["Y", "2a", 0, 0, 0], ["Y", "2b", 0.5, 0, 0.14], ["Pd", "2a", 0, 0, 0.2807], ["Cu", "2b", 0.5, 0, 0.8591], ["Al", "4c", 0.1991, 0, 0.7155], ["Al", "4c", 0.3065, 0, 0.4258]], "relaxed_in": "r²SCAN", "starting_structure": "a calculated one from the Open Quantum Materials Database"}, "values": {"unscreened_plasma_energy_of_free_electrons_eV": 3.3, "least_unscreened_plasma_energy_over_polarisations_eV": 2.27, "polarisation_of_plasmon_and_onset": "along b", "lowest_plasmon_eV": 14.65, "interband_onset_eV": null, "reflectance_percent": {"450 nm": 54, "550 nm": 56, "633 nm": 55, "650 nm": 56}, "permittivity_at_633_nm": {"ε1": -0.04, "ε2": 22}, "interband_ε2": {"0.5 eV": 22, "0.75 eV": 24, "1 eV": 28, "1.25 eV": 37, "1.5 eV": 33, "2 eV": 22, "3 eV": 12, "5 eV": 8.5}, "plasmonic_quality_−ε1/ε2_at_633_nm": 0.0, "colour_CIELAB": {"L*": 79, "a*": -2, "b*": 2, "C*": 3}, "sunlight_absorbed_by_an_opaque_piece_percent": 43, "daylight_through_a_10_nm_film_percent": 20, "width_of_hyperbolic_range_eV": 0.0, "absorption_of_a_small_sphere_in_water_um2_per_um3": {"400 to 700 nm": 15, "700 to 1350 nm": 4.0}, "mean_interband_ε2_from_800_to_2500_nm": 29}, "ground_state": {"method": "r²SCAN", "program": "dft", "energy_above_hull_meV_per_atom": 7, "magnetic_order": "none"}, "notes_on_the_results": {"notes": ["The free electrons' plasma energy is 3.30 eV (2.3 along a, 3.9 along b and 3.5 along c). The plasmon is given for light polarised along b, where the crystal conducts best. That polarisation's ε₁ first rises through zero at 0.78 eV, but with an ε₂ of 23 that is too damped to count as a plasmon. The lowest zero that is sharp, or has little loss, is the plasmon at 14.65 eV.", "Up to 8 eV, the mean ε₂ of the transitions between bands has a local peak of 37 at 1.3 eV. For light polarised along b, the ε₂ of the transitions between bands is already over 1 at 0.3 eV, the lowest energy that is looked at, so no onset is given. A clear window, in which it stays under 1 just above the plasmon, is looked for only where the plasmon lies under 5 eV.", "At 633 nm, by axis, ε is 0.32 + 24i along a, −1.4 + 19i along b and 0.99 + 24i along c. Depending on the polarisation, it reflects 56% along a, 54% along b and 56% along c, a contrast of 2 points.", "The absorption of a small sphere of it in water has no strong, clear peak between 0.5 and 5 eV, but rises to 63 μm² per μm³ by 5 eV. The sphere's plasmon needs ε₁ near −3.5 and a small ε₂.", "From 2.64 eV to 4.00 eV, ε₁ is negative for one polarisation and positive for another, and that is the widest of several such stretches. But to count as hyperbolic it has to be larger in size than ε₂ in both, and no such range is 0.05 eV wide. Within that stretch it comes nearest at 3.72 eV, where ε is −4.2 + 11i along a, 3.8 + 13i along b and −1.2 + 8.2i along c."]}, "run_times": {"this_property": ["r²SCAN single point with independent-particle optics (8 atoms, 480 k-points, 240-point k-mesh for the optics, 95 bands, k·p interpolation between the k-points): 66 s on 4 vCPUs (AMD EPYC)."]}}